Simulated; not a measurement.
{"formula": "RbCoF3", "space_group": "Cmcm", "property": "band gap and magnetic moments under pressure", "method": {"name": "r²SCAN+U (U = 2.3 eV on Co), from cells of slightly less and more volume with the shape and atoms relaxed, at 0 K", "program": "dft", "known_error": "In our tests of r²SCAN on nine mostly stiff crystals without moments, the gap's dE/d ln V was on average 1.0 eV from the measured one and its dE/dP 7 meV per GPa, though a soft crystal's error per GPa can be many times that, and those tests say nothing of a magnet's slopes."}, "notes": ["The remaining notes are on the crystal's structure and ground state.", "The crystal's structure is within 0.1 Å of space group P6_3/mmc.", "In our tests on five chlorides and bromides, the gap in r²SCAN with a U was up to 1.5 eV too narrow. We have tested no fluoride, whose gap may be several eV too narrow.", "r²SCAN+U can choose the wrong magnetic order, or give one to a crystal that really has none.", "With a U, an order of the d orbitals can distort a crystal far more than it really does."], "caution": "Some of these results are doubtful; see the notes after them.", "values": {"gap_slope_with_pressure_meV_per_GPa": null, "gap_slope_with_log_volume_eV": null, "least_direct_gap_slope_with_log_volume_eV": null, "log_moment_slope_with_log_volume": 0.04, "hydrostatic_bulk_modulus_GPa": 64.6}, "measured": ["Measured on RbCoF3 (cubic perovskite, Pm-3m): bulk modulus 80.13 GPa (295 K, adiabatic, from single-crystal elastic constants, ultrasonic pulse).", "Measured on RbCoF3 (Pm-3m): bulk modulus 80 GPa (from the measured elastic constants of Rousseau et al. 1974).", "Measured on RbCoF3 (perovskite (cubic), Pm-3m): bulk modulus 80.13 GPa (295 K, adiabatic, ultrasonic pulse)."], "structure": {"cell": {"a": 5.903, "b": 10.235, "c": 14.494}, "sites": [["Rb", "4c", 0, 0.0007, 0.25], ["Rb", "8f", 0, 0.3323, 0.0937], ["Co", "4a", 0, 0, 0], ["Co", "8f", 0, 0.3339, 0.6549], ["F", "4c", 0, 0.5164, 0.25], ["F", "8f", 0, 0.1654, 0.5801], ["F", "8g", 0.2273, 0.7403, 0.25], ["F", "16h", 0.2492, 0.0843, 0.0788]], "relaxed_in": "r²SCAN+U (U = 2.3 eV on Co)", "starting_structure": "a calculated one from the Materials Project"}, "ground_state": {"method": "r²SCAN+U", "program": "dft", "energy_above_hull_meV_per_atom": 9, "band_gap_eV": 3.84, "magnetic_order": "ferrimagnetic"}, "notes_on_the_results": {"notes": ["With 2% less and more volume (steps of 0.02 in ln V), and the shape and atoms relaxed, in the same magnetic order, the pressure changes by +1.35 and −1.23 GPa, which is a bulk modulus of 64.6 GPa. Each 1% of volume changes a by 0.36%, b by 0.36% and c by 0.28%.", "The r²SCAN+U gap changes by −43 meV when squeezed and by +22 meV when stretched. Those make no single slope. The squeezed side alone gives a dE/d ln V of 2.14 eV and the stretched side 1.12, and neither counts as a result.", "The least direct gap changes by −42 meV when squeezed and by +27 meV when stretched. Those make no single slope. The squeezed side alone gives a dE/d ln V of 2.11 eV and the stretched side 1.37, and neither counts as a result.", "The integral of the spin density's size, which is 0.59 μB per atom, changes by −0.08% when squeezed and by +0.08% when stretched, so d ln m/d ln V is 0.04. The net moment doesn't change.", "The remaining notes are on the crystal's structure and ground state.", "The crystal's relaxation began in space group P6_3/mmc with 30 atoms in the primitive cell, and didn't keep that symmetry.", "The crystal lies 9 meV per atom above another structure of this formula, one built by analogy with a form of NaCoF₃, in space group Pm-3m."]}, "run_times": {"this_property": ["r²SCAN+U relaxation in a fixed cell, 6 runs (30 atoms, 147 k-points, spin-polarised): from 49 s (2 steps) to 98 s (4 steps) on 16 vCPUs (AMD EPYC), summing to 7.0 min.", "r²SCAN+U single point with band energies, 3 runs (30 atoms, 147 k-points, bands at 34 k-points, spin-polarised): 35 to 44 s each on 16 vCPUs (AMD EPYC), summing to 2.0 min.", "Together these used 2.4 vCPU-hours."]}}